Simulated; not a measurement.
{"formula": "FeSb2Se4", "space_group": "C2/m", "property": "lattice thermal conductivity", "of": {"temperature_K": 300}, "method": {"name": "the phonons' Boltzmann equation with three-phonon, four-phonon and isotope scattering but none by spins, and wave-like tunnelling between branches, on forces from r²SCAN+rVV10", "program": "The DFT code, phono3py 4.13 and FourPhonon 1.3, with our own scripts for the force constants", "known_error": "In our test of r²SCAN+rVV10 near 300 K on 14 crystals of layers or chains, and none of molecules, it was typically a factor of 1.4 from the measured value, and mostly too high. None of those was a metal or a magnet, or held hydrogen."}, "notes": ["The crystal is taken as perfectly ordered, and any mixing of its elements on one kind of site, as in a solid solution, would usually lower the conductivity, and greatly if their masses differ widely.", "The conductivity is a mean over directions, for the perfect lattice as it is at 0 K, whether or not that survives to this temperature.", "The force constants were fitted to the forces in 50 randomly displaced supercells, with Born charges found by perturbation theory with PBEsol+U, on the crystal as relaxed in that, with a U of 3.5 eV on Fe.", "The forces are those of the antiferromagnetic state that was calculated, at 0 K. Heat that the spins carry is left out, and so is their scattering of phonons. That scattering would lower the lattice's part, above all where the spins are disordered. In our test at 300 K, MnF₂, MnO and MnTe, and NiO and Fe₂O₃ with a U, came out at 0.7 to 1.4 times their measured conductivities, but Cr₂O₃ at 3.4 times.", "The strongest bonds set the cubic forces' share, which says little of a loosely held atom.", "The carriers' medians are weighted by the heat that each mode carries, and that of the free path needn't be the product of the other two. These medians follow whichever modes still carry the heat, so more scattering can raise them.", "Branches are counted from the lowest at each wavevector.", "The phonons' mesh has 450 wavevectors, and a listed mode's share of the heat is that of all its equivalent wavevectors together. The modes nearest Γ also stand for the longer waves that the mesh misses, so their shares, and those of the lowest frequencies, depend on the mesh.", "Tunnelling between branches is in the conductivity, and is left out of the shares of the heat and of the medians.", "The grains' walls are taken to scatter every phonon.", "An element's sites are numbered in the order in which the structure lists them.", "The heat capacity and the diffusivity too are the vibrations' alone.", "Wavevectors q are in the reciprocal axes of the conventional cell.", "The values leave out spin–orbit coupling.", "The remaining notes are on the crystal's structure and ground state.", "Without a U, the gap in r²SCAN+rVV10 of a compound with moments on an open d shell can be several times too narrow.", "r²SCAN+rVV10 can choose the wrong magnetic order, or give one to a crystal that really has none."], "caution": "Some of these results are doubtful; see the notes after them.", "structure": {"cell": {"a": 12.862, "b": 3.981, "c": 15.284, "beta": 115.06}, "sites": [["Fe", "2a", 0, 0, 0], ["Fe", "2d", 0, 0.5, 0.5], ["Sb", "4i", 0.1472, 0, 0.3767], ["Sb", "4i", 0.2225, 0, 0.8689], ["Se", "4i", 0.153, 0, 0.5512], ["Se", "4i", 0.1551, 0, 0.1693], ["Se", "4i", 0.3877, 0, 0.0438], ["Se", "4i", 0.4861, 0, 0.3264]], "relaxed_in": "r²SCAN+rVV10", "starting_structure": "a calculated one from the Open Quantum Materials Database"}, "values": {"conductivity_W_per_m_K": 1.2, "conductivity_by_axis_W_per_m_K": {"a": null, "b": 2.1, "c": null}, "principal_conductivities_W_per_m_K": [null, null, 2.1], "isotopically_pure_conductivity_W_per_m_K": 1.2, "conductivity_in_100_nm_grains_W_per_m_K": 1.0, "frequency_below_which_heat_is_carried_in_100_nm_grains_cm-1": {"50%": 39, "90%": 112}, "percent_of_heat_by_the_lowest_three_branches_in_100_nm_grains": 45, "lattice_thermal_diffusivity_mm2_per_s": 0.76, "isochoric_heat_capacity_MJ_per_m3_K": 1.58, "heat_carriers": {"median_free_path_nm": 9.3, "median_speed_km_per_s": 1.6, "median_lifetime_ps": 5.4, "percent_of_heat_capacity_that_carries_half_the_heat": 2.0}, "frequency_below_which_heat_is_carried_cm-1": {"50%": 34, "90%": 104}, "percent_of_heat_by_frequency_cm-1": {"0 to 20": 22, "20 to 40": 36, "40 to 60": 19, "60 to 80": 7, "80 to 100": 5, "100 to 120": 3, "120 to 140": 3, "over 140": 4}, "percent_of_heat_by_branch": {"1": 20, "2": 15, "3": 14, "4": 14, "5": 7, "6": 5, "7 to 42": 25}, "modes_that_carry_the_most_heat": [{"branch": 4, "at": "q = (1/5, 0, −1/5)", "equivalent_wavevectors": 2, "frequency_cm-1": 17, "speed_km_per_s": 2.9, "lifetime_ps": 29, "percent_of_heat": 2.3}, {"branch": 3, "at": "q = (0, 1/15, 0)", "equivalent_wavevectors": 2, "frequency_cm-1": 20, "speed_km_per_s": 3.5, "lifetime_ps": 18, "percent_of_heat": 2.0}, {"branch": 2, "at": "q = (1/5, 1/15, −1/5)", "equivalent_wavevectors": 4, "frequency_cm-1": 13, "speed_km_per_s": 1.7, "lifetime_ps": 41, "percent_of_heat": 1.9}, {"branch": 4, "at": "q = (1/5, 0, 2/15)", "equivalent_wavevectors": 2, "frequency_cm-1": 22, "speed_km_per_s": 2.7, "lifetime_ps": 20, "percent_of_heat": 1.8}, {"branch": 3, "at": "q = (0, 0, 1/3)", "equivalent_wavevectors": 2, "frequency_cm-1": 12, "speed_km_per_s": 1.5, "lifetime_ps": 48, "percent_of_heat": 1.4}, {"branch": 2, "at": "q = (1/5, 1/15, 2/15)", "equivalent_wavevectors": 4, "frequency_cm-1": 16, "speed_km_per_s": 1.7, "lifetime_ps": 24, "percent_of_heat": 1.4}, {"branch": 5, "at": "q = (1/5, 1/15, 2/15)", "equivalent_wavevectors": 4, "frequency_cm-1": 32, "speed_km_per_s": 3.2, "lifetime_ps": 6.5, "percent_of_heat": 1.3}, {"branch": 4, "at": "q = (0, 1/15, 1/3)", "equivalent_wavevectors": 4, "frequency_cm-1": 22, "speed_km_per_s": 2.6, "lifetime_ps": 8.8, "percent_of_heat": 1.1}], "heat_capacity_weighted_anharmonic_linewidth_percent_of_frequency": 4.3, "cubic_forces_at_classical_thermal_displacements_percent_of_harmonic": 22, "four_phonon_percent_of_heat_carrying_phonons_scattering": 9, "tunnelling_percent_of_conductivity": 20}, "ground_state": {"method": "r²SCAN+rVV10", "program": "dft", "energy_above_hull_meV_per_atom": 39, "magnetic_order": "antiferromagnetic"}, "notes_on_the_results": {"notes": ["The direction of the lowest principal value lies 4° from the normal to a and b.", "The lowest value by direction isn't settled, since much of it is tunnelling between modes, which this method overestimates across weakly bound layers or chains. So only the highest counts as a value.", "The conductivity would be 9% higher without four-phonon scattering, and 3% lower in the relaxation-time approximation.", "Our own correction for the longest sound waves, which phono3py's mesh samples poorly, gives 8% of the conductivity.", "Tunnelling isn't calculated again for the mean values without four-phonon scattering, with one isotope of each element and in grains, but is held at 0.23 W/(m K).", "By the fitted force constants, the lowest optical mode at Γ is 9 cm⁻¹, moving the atoms mostly along b, with 48% of its kinetic energy on Se (15% on Se1 and 13% on Se4) and 43% on Sb (27% on Sb2 and 16% on Sb1); and the lowest mode of the waves that double the cell, at q = (0, 0, 1/2), is 5 cm⁻¹, moving the atoms mostly along b, with 47% of its kinetic energy on Sb (46% on Sb2) and 44% on Se (23% on Se2 and 21% on Se3). Under 40 cm⁻¹ the fit can be off by tens of cm⁻¹, and can hide a weak instability.", "At 300 K its phonons are strongly damped. Heat then also shifts their frequencies, which is left out, and can change the value by a third or more.", "In its harmonic spectrum, by frozen waves, a mode at Γ or on the zone's boundary is too soft, beside the calculation's noise, to be sure of its frequency or that it's real."]}, "run_times": {"this_property": ["Drawing of randomly displaced supercells: 2 s on 4 vCPUs (AMD EPYC).", "r²SCAN+rVV10 single point, 54 runs (spin-polarised): from 3.6 min (84 atoms, 2×2×2 k-mesh) to 61 min (140 atoms, 2×2×2 k-mesh) on 16 vCPUs (AMD EPYC), summing to 9.1 h.", "PBEsol+U single point, 2 runs (28 atoms, 18 k-points, spin-polarised): 38 to 44 s each on 4 vCPUs (AMD EPYC).", "PBEsol+U single point (28 atoms, 96 k-points, spin-polarised): 46 s on 16 vCPUs (AMD EPYC).", "PBEsol+U search for the lowest filling of the orbitals (28 atoms, 4 k-points, spin-polarised, light settings): 10 min on 4 vCPUs (AMD EPYC).", "PBEsol+U relaxation, 2 runs (28 atoms, spin-polarised): 39 s (60 k-points, 2 steps) and 51 s (32 k-points, 8 steps) on 16 vCPUs (AMD EPYC).", "PBEsol+U single point with band energies, 3 runs (28 atoms, 60 k-points, spin-polarised): from 52 s (bands at 32 k-points) to 1.7 min (bands at 86 k-points) on 16 vCPUs (AMD EPYC), summing to 3.6 min.", "PBEsol+U DFPT permittivity and Born charges with their ground state, 2 runs (28 atoms, spin-polarised): 44 min (40 k-points, 384-point k-mesh for the field's response in a reduced basis) and 4.2 h (160 k-points) on 32 vCPUs (Intel Xeon).", "phono3py and FourPhonon, phonon Boltzmann transport with three-phonon scattering and randomly sampled four-phonon processes, after a fit of force constants to given forces (14 atoms, 450 three-phonon q-points): 5.1 min on 16 vCPUs (AMD EPYC).", "Together these used 308 vCPU-hours."]}}